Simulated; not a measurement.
{"formula": "MgCr3O(PO4)3", "space_group": "P2_1/m", "property": "magnetic ground state among collinear orders", "method": {"name": "r²SCAN+U (U = 1 eV on Cr)", "program": "dft", "known_error": "On oxides and halides with a U in our tests, it told rightly whether a magnet has a net moment or is an antiferromagnet in 158 of 184, missed measured ordered moments by 0.3 μB on average, and gave an order to 10 of 11 that really have none. Its competing phases and elements may have used any of our builds. Put on one zero, their energies agreed within 0.13 meV per atom in nine of ten, but about one magnetic run in fifty ended in another state."}, "notes": ["The moments are spins alone, and a site's is that within a sphere whose radius is about 0.4 of its atom's shortest bond.", "A label such as Cr1 counts that element's sites, in the structure's order.", "In our tests on oxides, the gap in r²SCAN with a U missed measured ones by 0.5 eV on average, and was about as often too wide as too narrow."], "caution": "Some of these results are doubtful; see the notes after them.", "structure": {"cell": {"a": 7.313, "b": 6.228, "c": 10.206, "beta": 100.24}, "sites": [["Mg", "2e", 0.3683, 0.25, 0.8378], ["Cr", "2a", 0, 0, 0], ["Cr", "2e", 0.3622, 0.25, 0.2016], ["Cr", "2e", 0.7677, 0.25, 0.4417], ["P", "2e", 0.2132, 0.25, 0.4871], ["P", "2e", 0.6885, 0.25, 0.1167], ["P", "2e", 0.7284, 0.25, 0.767], ["O", "2e", 0.0135, 0.25, 0.4088], ["O", "2e", 0.1206, 0.25, 0.0981], ["O", "2e", 0.3464, 0.25, 0.3869], ["O", "2e", 0.4911, 0.25, 0.0328], ["O", "2e", 0.6428, 0.25, 0.2577], ["O", "2e", 0.7892, 0.25, 0.6345], ["O", "2e", 0.9062, 0.25, 0.8785], ["O", "4f", 0.2111, 0.5377, 0.901], ["O", "4f", 0.2552, 0.0578, 0.582], ["O", "4f", 0.3965, 0.5627, 0.2056]], "relaxed_in": "r²SCAN+U (U = 1 eV on Cr)", "starting_structure": "a guess, made by putting other elements into a known structure and scaling its cell"}, "values": {"magnetic_order": "ferrimagnetic", "kind_of_order_is_decided_in_this_method": false, "net_moment_μB_per_formula_unit": 3.0, "magnetisation_T": 0.15, "site_moments_μB": {"Cr1": 2.44, "Cr2": [2.35, -2.35], "Cr3": [2.36, -2.36], "O2": [0.04, 0.0]}, "list_of_orders": [{"order": "spins opposed in none of the Cr1–Cr1 pairs at 3.11 Å, all of the Cr1–Cr2 pairs at 3.43 Å and all of the Cr2–Cr3 pairs at 5.01 Å", "energy_meV_per_magnetic_atom": -1.5}, {"order": "spins opposed in none of the Cr1–Cr1 pairs at 3.11 Å, all of the Cr1–Cr2 pairs at 3.43 Å and none of the Cr2–Cr3 pairs at 5.01 Å", "energy_meV_per_magnetic_atom": -1.4}, {"order": "the ground state's order (spins opposed in none of the Cr1–Cr1 pairs at 3.11 Å and half of the Cr1–Cr2 pairs at 3.43 Å)", "energy_meV_per_magnetic_atom": -1.2}, {"order": "parallel spins", "energy_meV_per_magnetic_atom": 0}, {"order": "spins opposed in all of the Cr1–Cr1 pairs at 3.11 Å and half of the Cr1–Cr2 pairs at 3.43 Å", "energy_meV_per_magnetic_atom": 1.1}]}, "ground_state": {"method": "r²SCAN+U", "program": "dft", "energy_above_hull_meV_per_atom": 66}, "notes_on_the_results": {"notes": ["By their coarse meshes of k-points, the list's energies can be several meV off.", "The magnetic order is undecided, since the lowest states are too close to rank with confidence. One of them has opposed spins and no net moment, and the values are for another. Spins are parallel out to 3.11 Å, and opposed in half of the Cr1–Cr2 pairs at 3.43 Å and in none of the Cr2–Cr3 pairs at 3.49 Å.", "No state is clearly lower than this one, of those found from 38 collinear starts. The list's distances and energies, per Cr, are from rougher runs with fewer k-points, on the structure relaxed from parallel spins. With the full k-points, and relaxed only where that promised a gain, this state lies 1.2 meV per Cr below parallel spins. Relaxing this order promised next to no gain, so its structure is the one to which the parallel start relaxed. The gap depends on the order: in r²SCAN+U and on the same k-points, another state, with opposed spins and no net moment, has a gap that is 0.42 eV wider. In the rougher runs, an opposed order at −0.9 meV per Cr has a gap in r²SCAN+U that is 0.74 eV wider than parallel spins'. The list leaves out further states, from −1.0 up."]}}